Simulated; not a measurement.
{"formula": "YRh3H6", "space_group": "R32", "property": "relaxed structure and formation energy", "method": {"name": "r²SCAN", "program": "dft", "known_error": "On compounds other than oxides and halides in our tests, it missed measured formation enthalpies by 0.06 eV per atom and volumes by 1.6% on average."}, "notes": ["A learned potential took the relaxation's first steps, and DFT finished it. No distortion of lower symmetry was looked for, except any that an order of spins or orbitals brings, so the crystal may be unstable against one.", "The hull is built from a list of measured and predicted phases of these elements, in the same method. Most of those were relaxed by a learned potential and then loosely by DFT, which in a few left the potential's cell as it was.", "In our tests the cohesive energies of 22 transition metals missed by 0.4 eV per atom on average, and a compound carries its elements' errors in proportion.", "The states at the Fermi level are averaged over about 0.1 eV.", "The formation energy leaves out zero-point energy, which matters with so much hydrogen.", "A label such as Rh1 counts that element's sites, in the structure's order.", "The formation energy is relative to hcp Y (ferromagnetic in r²SCAN, unlike the real metal; the moments lower it by about 40 meV per atom), fcc Rh and H₂ molecules."], "structure": {"cell": {"a": 4.925, "c": 12.097}, "sites": [["Y", "3a", 0, 0, 0], ["Rh", "3b", 0, 0, 0.5], ["Rh", "6c", 0, 0, 0.2486], ["H", "9d", 0.5216, 0, 0], ["H", "9e", 0.3738, 0, 0.5]], "relaxed_in": "r²SCAN", "before_relaxation": {"source": "a calculated one from the Alexandria database", "space_group": "R32", "cell": {"a": 4.959, "c": 12.105}, "sites": [["Y", "3a", 0, 0, 0], ["Rh", "3b", 0, 0, 0.5], ["Rh", "6c", 0, 0, 0.248], ["H", "9d", 0.5197, 0, 0], ["H", "9e", 0.3731, 0, 0.5]]}}, "values": {"formation_energy_eV_per_atom": -0.349, "energy_above_hull_meV_per_atom": 16, "cohesive_energy_eV_per_atom": 3.79, "band_gap_eV": 0.0, "states_at_fermi_level_per_eV_per_atom": 0.25, "unenhanced_sommerfeld_coefficient_mJ_per_K2_per_mol_of_atoms": 0.6, "density_g_per_cm3": 7.91, "volume_Å3_per_atom": 8.47, "magnetic_order": "none", "dimensions_of_bonding": 3, "is_polar": false, "nearest_neighbours_Å": {"Rh–H": 1.76, "Y–H": 2.36}, "neighbours": {"Y": "12 H (3 at 2.36, 6 at 2.54 and 3 at 2.57 Å) and 8 Rh (2 at 3.01 and 6 at 3.02 Å)", "Rh1": "9 H (3 at 1.84 and 6 at 2.47 Å) and 8 Rh (6 at 3.01 and 2 at 3.04 Å)", "Rh2": "6 H (3 at 1.76 and 3 at 1.84 Å), 4 Y (1 at 3.01 and 3 at 3.02 Å) and 4 Rh (3 at 3.01 and 1 at 3.04 Å) [RhH₆ octahedron, angles 78 to 101°]", "H1": "4 Rh (2 at 1.76 and 2 at 2.47 Å) and 2 Y at 2.36 and 2.57 Å", "H2": "3 Rh at 1.84 Å and 2 Y at 2.54 Å"}, "lowest_mixture_of_other_formulas": [{"formula": "YRhH6", "space_group": "R-3m", "share_of_atoms": 0.8, "formation_energy_eV_per_atom": -0.456, "structure_is_from": "Alexandria"}, {"formula": "Rh", "share_of_atoms": 0.2}], "energy_above_that_mixture_meV_per_atom": 16}, "notes_on_the_results": {"notes": ["Another structure of this formula, one from Alexandria in space group R3, lies 1 meV per atom below the crystal, which counts as a tie, and has nearly the same volume.", "No lower state came from starting with parallel or opposed spins.", "Its electrons could fill whole bands, but these overlap the next by at least 1.39 eV."]}, "run_times": {"relaxation_and_ground_state": ["The learned potential PET-MAD, first guess at the structure, which DFT may not use (10 atoms): 9 s on 4 vCPUs (Intel Xeon).", "r²SCAN single point, 9 runs (10 atoms): from 4 s (7×7×7 k-mesh, light settings) to 38 s (7×7×7 k-mesh, spin-polarised, light settings) on 4 vCPUs, summing to 2.1 min.", "r²SCAN single point, 3 runs (20 atoms, spin-polarised, light settings): from 14 s (196 k-points) to 24 s (256 k-points) on 16 vCPUs, summing to 57 s.", "r²SCAN relaxation (10 atoms, 432 k-points, 6 steps): 12 s on 16 vCPUs (Intel Xeon).", "r²SCAN single point with band energies (10 atoms, 8×8×8 k-mesh, bands at 247 k-points): 7 s on 16 vCPUs (AMD EPYC).", "Together these used 29 vCPU-minutes."]}}